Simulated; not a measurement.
{"formula": "C17H10N2O4", "space_group": "P-1", "property": "refractive index and optical absorption", "method": {"name": "r²SCAN+rVV10 by independent particles, moved to HSE06's gap, without excitons, local fields, phonons or spin–orbit coupling", "program": "dft", "known_error": "In our tests on three crystals of molecules or rare-gas atoms the refractive index was 6 to 9% too high, partly because their relaxed cells are denser than the measured ones."}, "notes": ["Local fields, which are strong in a molecule or a molecular ion, would lower the index most along its bonds, and can halve the birefringence, though they hardly changed a carbonate's.", "The onsets rest on HSE06's gap, which is too narrow in such crystals, and leave out excitons, which lower a real edge and so take back much of that error, or reverse it. In our two tests, that gap lay 0.3 and 0.4 eV above the measured edge of absorption.", "Coordinates of k are in the reciprocal axes of the conventional cell.", "The remaining notes are on the crystal's structure and ground state.", "In a crystal of molecules, the gap in r²SCAN+rVV10 was typically 35 to 45% narrower than by G₀W₀ in our tests."], "values": {"refractive_index_at_long_wavelengths": 1.81, "electronic_permittivity": 3.28, "refractive_index_at_589_nm": 1.87, "refractive_index_at_589_nm_by_polarisation": {"at 17° from b": 1.75, "at 17° from a": 1.79, "at 27° from c": 2.05}, "birefringence_at_long_wavelengths": 0.265, "birefringence_at_589_nm": 0.294, "abbe_number": 18, "onset_of_direct_absorption_at_1_per_μm_eV": 4.15, "onset_above_band_gap_eV": 0.28, "onset_of_direct_absorption_at_10_per_μm_eV": 4.44, "direct_absorption_at_589_nm_per_μm": 0, "efficiency_of_an_ideal_solar_cell_0.5_μm_thick_by_direct_absorption_percent": 0.0}, "structure": {"cell": {"a": 7.449, "b": 9.189, "c": 10.185, "alpha": 104.75, "beta": 98.6, "gamma": 93.92}, "sites": [["C", "2i", 0.0124, 0.4233, 0.2176], ["C", "2i", 0.0499, 0.336, 0.0933], ["C", "2i", 0.0765, 0.6966, 0.0268], ["C", "2i", 0.1526, 0.5177, 0.7739], ["C", "2i", 0.1364, 0.8315, 0.5903], ["C", "2i", 0.1691, 0.4273, 0.3272], ["C", "2i", 0.1614, 0.8561, 0.4642], ["C", "2i", 0.2339, 0.2861, 0.1193], ["C", "2i", 0.1991, 0.942, 0.7142], ["C", "2i", 0.2444, 0.6387, 0.0193], ["C", "2i", 0.2514, 0.9936, 0.4672], ["C", "2i", 0.2813, 0.5502, 0.8951], ["C", "2i", 0.2969, 0.0541, 0.3534], ["C", "2i", 0.2926, 0.0801, 0.7165], ["C", "2i", 0.3175, 0.1026, 0.5911], ["C", "2i", 0.4114, 0.2343, 0.56], ["C", "2i", 0.4514, 0.2975, 0.3371], ["H", "2i", 0.0491, 0.7686, 0.122], ["H", "2i", 0.0705, 0.7229, 0.5902], ["H", "2i", 0.1134, 0.7698, 0.3682], ["H", "2i", 0.183, 0.4533, 0.6765], ["H", "2i", 0.1776, 0.9205, 0.811], ["H", "2i", 0.3477, 0.6646, 0.1116], ["H", "2i", 0.3428, 0.1641, 0.8134], ["H", "2i", 0.4129, 0.5075, 0.891], ["H", "2i", 0.4644, 0.6044, 0.5917], ["H", "2i", 0.5278, 0.2382, 0.2605], ["O", "2i", 0.1894, 0.4853, 0.4504], ["O", "2i", 0.2597, -0.0014, 0.2302], ["O", "2i", 0.3213, 0.215, 0.0394], ["O", "2i", 0.4893, 0.3505, 0.6396], ["N", "2i", 0.294, 0.3419, 0.2622], ["N", "2i", 0.3944, 0.1973, 0.4162]], "relaxed_in": "r²SCAN+rVV10", "starting_structure": "a measured one from the Crystallography Open Database"}, "ground_state": {"method": "r²SCAN+rVV10", "program": "dft", "energy_above_hull_meV_per_atom": 226, "magnetic_order": "none"}, "notes_on_the_results": {"notes": ["Every transition is moved up by 0.89 eV, which makes the least direct gap 3.87 eV, as in HSE06. That is also its band gap.", "The transition across r²SCAN+rVV10's least direct gap, at the zone-boundary point k = (0, 0.5, −0.5), is forbidden or nearly so: its Kane energy 2|p|²/m is under 0.01 eV. The first transition at that point whose mean Kane energy is 1 eV or more lies 0.66 eV higher.", "Some polarisation reaches 1 per μm at 4.05 eV, and at 4.21 eV all of them do, a spread of 0.16 eV. The first polarisation lies at 45° from a and the last at 26° from b, 77° apart.", "Up to 11 eV, the mean ε₂, smoothed by 0.1 eV, has peaks of 5.2 at 5.2 eV, 5.9 at 5.7 eV, 1.5 at 7.7 eV and 1.8 at 8.6 eV.", "The remaining notes are on the crystal's structure and ground state.", "Its volume ends 7% smaller than in the measured structure from which it began. The calculation leaves out thermal and zero-point expansion."]}, "run_times": {"this_property": ["HSE06 single point with band energies (66 atoms, 18 k-points, bands at 8 k-points): 51 s on 32 vCPUs (Intel Xeon).", "r²SCAN+rVV10 single point with independent-particle optics (66 atoms, 36 k-points, 272 bands, k·p interpolation between the k-points): 84 s on 16 vCPUs (Intel Xeon).", "r²SCAN+rVV10 single point with independent-particle optics (66 atoms, 36 k-points, 1 k-point for the optics, 93 empty bands): 89 s on 16 vCPUs (Intel Xeon).", "Together these used 73 vCPU-minutes."]}}